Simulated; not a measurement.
{"formula": "Li4Pa3PuS8", "space_group": "R-3m", "property": "magnetic ground state among collinear orders", "method": {"name": "r²SCAN", "program": "dft", "known_error": "On compounds of Ce, Yb and the actinides in our tests, it told rightly whether a magnet has a net moment or is an antiferromagnet in 29 of 41, and gave moments to 30 of 43 that have no magnetic order."}, "notes": ["The moments are spins alone, and a site's is that within a sphere whose radius is about 0.4 of its atom's shortest bond.", "Few compounds of Pa have been made, so a missing competing phase is likelier than usual.", "A partly filled 5f shell has several states in r²SCAN, and a calculation can end in one that is up to 0.1 eV per atom above the lowest, with another gap and another ranking of the magnetic orders.", "The moments on protactinium and plutonium are the spins alone, without the orbital moment, which opposes the spin and is usually as large or larger. The real moments on protactinium and plutonium, and their order, may be quite different, or they may vanish. With five 5f electrons plutonium's real moment is about 1 μB at most, and with six it is zero, so a larger spin here doesn't mean a larger real moment.", "r²SCAN puts the filled 5f levels of protactinium and plutonium too high and the empty ones too low, so the real gap may be much wider than r²SCAN's."], "caution": "Some of these results are doubtful; see the notes after them.", "values": {"magnetic_order": "antiferromagnetic", "kind_of_order_is_decided_in_this_method": true, "net_moment_μB_per_formula_unit": 0.0, "site_moments_μB": {"Pa": [1.11, -1.11], "Pu": [4.95, -4.95]}}, "structure": {"cell": {"a": 7.753, "c": 19.128}, "sites": [["Li", "3a", 0, 0, 0], ["Li", "9e", 0.5, 0, 0], ["Pa", "9d", 0.5, 0, 0.5], ["Pu", "3b", 0, 0, 0.5], ["S", "6c", 0, 0, 0.2542], ["S", "18h", 0.164, 0.836, 0.0801]], "relaxed_in": "r²SCAN", "starting_structure": "a calculated one from the Alexandria database"}, "ground_state": {"method": "r²SCAN", "program": "dft", "energy_above_hull_meV_per_atom": 52}, "notes_on_the_results": {"notes": ["By their coarse meshes of k-points, the list's energies can be several meV off.", "Spins are parallel out to 6.71 Å, and opposed in all of the Pa–Pa pairs at 6.76 Å and in all of the Pa–Pu pairs at 6.76 Å. The spins form alternating (001) layers, 6.4 Å apart.", "This is the lowest state found from ten collinear starts. The list's distances and energies, per Pa or Pu atom, are from rougher runs with fewer k-points, on the structure relaxed from parallel spins. With the full k-points, and relaxed only where that promised a gain, this state lies 13.3 meV per Pa or Pu atom below parallel spins. Relaxing this order promised next to no gain, so its structure is the one to which the parallel start relaxed. The list leaves out further states, from +102 up.", "Its bands and formation energy have no values with spin–orbit coupling, since the further runs for that didn't find the crystal's gap again, even without the coupling.", "The sizes of their spin moments in μB with the coupling, and in brackets without it, are: Pa 1.02 (1.13), Pu 4.74 (4.93)."]}}